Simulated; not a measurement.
{"formula": "K2ThTeO6", "space_group": "Fm-3m", "property": "relaxed structure and formation energy", "method": {"name": "r²SCAN", "program": "our DFT code", "known_error": "On oxides and halides in our tests, it missed measured formation enthalpies by 0.07 eV per atom and volumes by 1% on average. Its competing phases and elements may have used any of our builds. Put on one zero, their energies agreed within 0.13 meV per atom in nine of ten, but about one magnetic run in fifty ended in another state."}, "notes": ["A learned potential took the relaxation's first steps, and DFT finished it. No distortion of lower symmetry was looked for, except any that an order of spins or orbitals brings, so the crystal may be unstable against one.", "The values with spin–orbit coupling rest on a further run, with no atom moved. All the others leave it out. In our tests on ThN and ThTe, the coupling raised the formation energy by 0.01 eV per atom in our DFT code, but by 0.06 and 0.03 in VASP.", "The hull is built from a list of measured and predicted phases of these elements, in the same method. Most of those were relaxed by a learned potential and then loosely by DFT, which in a few left the potential's cell as it was.", "In our tests the cohesive energies of Th to Cm missed by up to 1 eV per atom.", "The formation energy is relative to bcc K, fcc Th, trigonal Te and O₂ molecules.", "Our list of phases has no other structure of this formula, so none was compared.", "Thorium has no stable isotope, so this crystal is radioactive.", "The gap in r²SCAN is typically 20 to 30% too narrow, by our tests."], "values": {"formation_energy_eV_per_atom": -2.377, "energy_above_hull_meV_per_atom": 0, "cohesive_energy_eV_per_atom": 5.07, "band_gap_eV": 3.97, "gap_is_direct": false, "least_direct_gap_eV": 4.0, "density_g_per_cm3": 5.9, "volume_Å3_per_atom": 15.02, "magnetic_order": "none", "formation_energy_with_spin_orbit_eV_per_atom": -2.371, "band_gap_with_spin_orbit_eV": 3.98, "least_direct_gap_with_spin_orbit_eV": 4.01, "dimensions_of_bonding": 3, "is_polar": false, "nearest_neighbours_Å": {"Te–O": 1.93, "Th–O": 2.29, "K–O": 2.99}, "neighbours": {"K": "12 O at 2.99 Å [KO₁₂ cuboctahedron]", "Th": "6 O at 2.29 Å [ThO₆ octahedron]", "Te": "6 O at 1.93 Å [TeO₆ octahedron]", "O": "1 Te at 1.93 Å, 1 Th at 2.29 Å and 4 K at 2.99 Å"}, "shortest_distances_of_other_pairs_Å": {"K–Th": 3.65}, "lowest_mixture_of_other_formulas": [{"formula": "K2TeO4", "space_group": "C2/c", "share_of_atoms": 0.7, "formation_energy_eV_per_atom": -1.558, "structure_is_from": "our own calculations"}, {"formula": "ThO2", "space_group": "Fm-3m", "share_of_atoms": 0.3, "formation_energy_eV_per_atom": -4.194, "structure_is_from": "the Materials Project"}], "energy_above_that_mixture_meV_per_atom": -28}, "structure": {"cell": {"a": 8.437}, "sites": [["K", "8c", 0.25, 0.25, 0.25], ["Th", "4a", 0, 0, 0], ["Te", "4b", 0.5, 0.5, 0.5], ["O", "24e", 0.2709, 0, 0]], "relaxed_in": "r²SCAN", "before_relaxation": {"source": "a calculated one from the Alexandria database", "space_group": "Fm-3m", "cell": {"a": 8.513}, "sites": [["K", "8c", 0.25, 0.25, 0.25], ["Th", "4a", 0, 0, 0], ["Te", "4b", 0.5, 0.5, 0.5], ["O", "24e", 0.2695, 0, 0]]}}, "repeats": [{"of": "relaxation and ground state", "report": ["VASP relaxed K₂ThTeO₆ again in r²SCAN, from our DFT code's structure but with its own starting spins, with VASP's own PAW files and energies of the elements. Our DFT code's values are in brackets.", "It has space group Fm-3m, with a = 8.430 Å (8.437 Å), and no atom shifted by more than 0.003 Å within the cell.", "Formation energy: −2.394 eV per atom (−2.377).", "Volume: 14.98 Å³ per atom (15.02).", "Gap: 4.01 eV (3.97)."], "run_times": {"this_calculation": ["The learned potential PET-OMat, finite-difference Hessian to precondition DFT's relaxation (10 atoms): 7 s on 4 vCPUs (Intel Xeon)."]}}], "notes_on_the_results": {"notes": ["Through its 6 O, Th shares corners with 6 Te. Through its 6 O, Te shares corners with 6 Th. That count leaves out K.", "The relaxed crystal is itself among the listed phases, one from Alexandria.", "No moments survive from a start with parallel spins.", "The band gap is indirect, from Γ to X. The least direct gap lies at X."]}, "run_times": {"relaxation_and_ground_state": ["The learned potential PET-MAD, first guess at the structure, which DFT may not use (10 atoms): 17 s on 4 vCPUs (AMD EPYC).", "Our DFT code, r²SCAN single point, 3 runs (10 atoms): from 9 s (4×4×4 k-mesh) to 11 s (7×7×7 k-mesh) on 4 vCPUs (Intel Xeon), summing to 31 s.", "Our DFT code, r²SCAN relaxation (10 atoms, 4×4×4 k-mesh, 5 steps): 15 s on 4 vCPUs (Intel Xeon).", "Our DFT code, r²SCAN single point with band energies, 2 runs (10 atoms, 4×4×4 k-mesh): 10 s (bands at 12 k-points) and 15 s (bands at 33 k-points) on 4 vCPUs (Intel Xeon).", "Our DFT code, r²SCAN+SOC single point with band energies (10 atoms, 4×4×4 k-mesh, bands at 8 k-points): 18 s on 4 vCPUs (Intel Xeon).", "Together these used 7.1 vCPU-minutes."]}}